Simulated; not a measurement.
{"formula": "CaRuAl11", "space_group": "C2/m", "property": "plasma frequency and Fermi velocity", "method": {"name": "r²SCAN", "program": "The DFT code and BoltzTraP2 26.3.1", "known_error": "In our tests on 28 metals, its plasma frequencies missed the measured ones by 13% in the median and were mostly too high, most of all in the magnets Fe and FeSn, at 1.7 and 2.6 times the measured."}, "notes": ["BoltzTraP2 interpolated the bands from 5863 irreducible k-points. The sums over the Fermi surface are at 300 K, without spin–orbit coupling. The plasma frequency is Drude's, unscreened. All electrons are taken to have one mean free path λ, which isn't calculated. Correlations that make electrons heavier are left out."], "values": {"plasma_frequency_eV": 4.93, "rms_fermi_velocity_1e5_m_per_s": 6.37, "resistivity_times_mean_free_path_1e-16_ohm_m2": 14.2, "lowest_plasma_frequency_eV": 4.04, "highest_plasma_frequency_eV": 5.66, "resistivity_times_mean_free_path_along_best_axis_1e-16_ohm_m2": 10.9, "resistivity_times_mean_free_path_along_worst_axis_1e-16_ohm_m2": 19.4}, "structure": {"cell": {"a": 5.233, "b": 12.739, "c": 7.02, "beta": 111.01}, "sites": [["Ca", "2a", 0, 0, 0], ["Ru", "2d", 0, 0.5, 0.5], ["Al", "2c", 0, 0, 0.5], ["Al", "4e", 0.25, 0.25, 0], ["Al", "8j", 0.1055, 0.3916, 0.2242], ["Al", "8j", 0.187, 0.1732, 0.3603]], "relaxed_in": "r²SCAN", "starting_structure": "a calculated one from the Alexandria database"}, "ground_state": {"method": "r²SCAN", "program": "dft", "energy_above_hull_meV_per_atom": 41, "magnetic_order": "none"}, "notes_on_the_results": {"notes": ["The plasma frequency is 5.66 eV at 17° from the normal to the ab plane, 4.95 at 17° from a and 4.04 along b, with a root mean square of 4.93. On their own k-mesh, these sums have 0.38 states per eV and atom at the Fermi level.", "The resistivity times λ is 10.9 × 10⁻¹⁶ Ω m² at 18° from the normal to the ab plane, 14.8 at 18° from a and 19.4 along b, with a harmonic mean of 14.2."]}, "run_times": {"this_property": ["r²SCAN single point with band energies, 13 runs (13 atoms, 240 k-points): from 10 s (bands at 114 k-points) to 26 s (bands at 1,465 k-points) on 16 vCPUs (AMD EPYC), summing to 3.7 min.", "BoltzTraP2, band interpolation and Boltzmann transport, 4 runs (13 atoms, 7 bands): from 4 s (114 irreducible k-points) to 23 s (2,051 irreducible k-points) on 4 vCPUs (AMD EPYC), summing to 42 s.", "BoltzTraP2, band interpolation and Boltzmann transport (13 atoms, 7 bands, 5,863 irreducible k-points): 85 s on 32 vCPUs (Intel Xeon).", "Together these used 1.8 vCPU-hours."]}}